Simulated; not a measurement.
{"material": "amorphous Dy₀.₈Al₀.₂O₁.₅ on GaN", "family": "amorphous insulators on GaN and silicon carbide", "design": {"channel": "GaN", "host": "Dy", "guest": "Al", "share": 0.2, "nitrogen": 0}, "what": "one periodic stack of amorphous Dy₀.₈Al₀.₂O₁.₅ and GaN(0001), with two interfaces", "formula": "Al9Dy35Ga120H18N120O75", "method": "Quenched from the melt with the learned potential PET-MAD, and partly relaxed in r²SCAN (our DFT code) with the channel's inner planes held. The barriers use this stack's line-up, HSE06 edges for the channel, and dielectric-dependent PBE0 edges for the vibrating glass. The channel is two mirrored halves, whose backs are capped with hydrogen and face each other across a gap.", "check_against_measurements": {"summary": "Barriers for holes were compared with 18 photoemission values from three groups, mostly of simple oxides on GaN. A change of insulator within one group's values was 0.63 eV off, against 1.03 eV for predicting no change, but among the metal oxides alone it was hardly better than predicting no change. Barriers for electrons failed the same check (1.6 eV off, no better than no change), and oxynitrides, the interface's own dipole and the other properties are unchecked.", "properties": {"barrier for holes": {"bar": "missed, with an error in a change of 0.63 eV, where 0.5 was allowed and predicting no change gives 1.03", "least_change_taken_as_resolved": "0.65 eV"}}, "failed": {"barrier for electrons": "an error in a change of 1.63 eV, against a bar of 0.50 and 1.60 for predicting no change"}}, "known_limit": "Against 12 measured cases on GaN and SiC, ten of this method's conduction edges were within about 0.8 eV, as often high as low. MgO's was about 3 eV too low, and that of an oxide of Al and Ti 1.5 eV too high. So a change in the barrier for electrons between insulators was no better than predicting none. Where our DFT code holds a lanthanide's 4f shell in the core, it uses pslibrary's PAW files with an added f projector. That projector was set by agreement with VASP, so a repeat in VASP isn't wholly independent.", "caveats": ["The learned potential treated Dy as Y. DFT has Dy with its 4f shell in the core, so the edges leave out any 4f levels.", "By our own rule, a cell is partly crystallised if its cations' strongest Bragg peak is over half a perfect crystal's. Glassy ones have 0.15 to 0.4 of it, and some lie between.", "The hybrid's gaps of these glasses can miss those of real films by about 2 eV either way. Silica's is 9.9 eV against a measured 8.9 (Afanas'ev and Stesmans, 2000), and MgO's barriers on GaN are 2.3 eV for holes and 0.1 for electrons, against a measured 1.2 and 2.8 (Supardan and colleagues, 2019)."], "quench_ps": 13.8, "partly_crystallised": false, "strongest_bragg_peak_of_the_cations": 0.291, "barriers_ev": {"electrons": 1.546, "holes": 1.034}, "r2scan_gap_at_one_k_point_ev": 2.313, "largest_force_left_ev_angstrom": 0.082, "structure_from_learned_potential": {"lattice_angstrom": [[9.567, 5.524, 0.0], [-9.567, 5.524, 0.0], [0.0, 0.0, 46.355]], "sites_fractional": [["Ga", 0.0129, 0.498, 0.6071], ["Ga", 0.1689, 0.8325, 0.6041], ["Ga", 0.0026, 0.0012, 0.6038], ["Ga", 0.1764, 0.3327, 0.6071], ["Ga", 0.3381, 0.6682, 0.6061], ["Ga", 0.3331, 0.1623, 0.6026], ["Ga", 0.5055, 0.5112, 0.6045], ["Ga", 0.67, 0.8328, 0.605], ["Ga", 0.5022, 0.9994, 0.6023], ["Ga", 0.6712, 0.3383, 0.6059], ["Ga", 0.8355, 0.6701, 0.6048], ["Ga", 0.836, 0.1679, 0.6064], ["N", 0.1712, 0.6675, 0.5917], ["N", 0.3345, 0.9972, 0.5896], ["N", 0.1689, 0.1668, 0.5904], ["N", 0.336, 0.5034, 0.5913], ["N", 0.5038, 0.8323, 0.591], ["N", 0.5018, 0.3369, 0.5927], ["N", 0.6721, 0.6693, 0.5898], ["N", 0.8357, 0.0018, 0.5915], ["N", 0.6698, 0.1704, 0.5916], ["N", 0.8428, 0.5026, 0.5931], ["N", 0.0037, 0.8338, 0.5912], ["N", 0.0065, 0.3306, 0.5926], ["Ga", 0.1671, 0.6663, 0.5495], ["Ga", 0.3331, 0.9993, 0.5482], ["Ga", 0.1666, 0.1673, 0.5488], ["Ga", 0.3332, 0.5004, 0.5494], ["Ga", 0.5003, 0.8321, 0.5491], ["Ga", 0.5007, 0.3343, 0.5496], ["Ga", 0.6673, 0.6671, 0.5486], ["Ga", 0.8333, 0.0004, 0.5494], ["Ga", 0.6678, 0.1677, 0.5493], ["Ga", 0.8353, 0.5005, 0.5501], ["Ga", 0.0004, 0.8332, 0.549], ["Ga", 0.0011, 0.3328, 0.5501], ["N", 0.0, 0.5, 0.5354], ["N", 0.1667, 0.8333, 0.5354], ["N", 0.0, 0.0, 0.5354], ["N", 0.1667, 0.3333, 0.5354], ["N", 0.3333, 0.6667, 0.5354], ["N", 0.3333, 0.1667, 0.5354], ["N", 0.5, 0.5, 0.5354], ["N", 0.6667, 0.8333, 0.5354], ["N", 0.5, 0.0, 0.5354], ["N", 0.6667, 0.3333, 0.5354], ["N", 0.8333, 0.6667, 0.5354], ["N", 0.8333, 0.1667, 0.5354], ["Ga", 0.0, 0.5, 0.4932], ["Ga", 0.1667, 0.8333, 0.4932], ["Ga", 0.0, 0.0, 0.4932], ["Ga", 0.1667, 0.3333, 0.4932], ["Ga", 0.3333, 0.6667, 0.4932], ["Ga", 0.3333, 0.1667, 0.4932], ["Ga", 0.5, 0.5, 0.4932], ["Ga", 0.6667, 0.8333, 0.4932], ["Ga", 0.5, 0.0, 0.4932], ["Ga", 0.6667, 0.3333, 0.4932], ["Ga", 0.8333, 0.6667, 0.4932], ["Ga", 0.8333, 0.1667, 0.4932], ["N", 0.1667, 0.6667, 0.4794], ["N", 0.3333, 1.0, 0.4794], ["N", 0.1667, 0.1667, 0.4794], ["N", 0.3333, 0.5, 0.4794], ["N", 0.5, 0.8333, 0.4794], ["N", 0.5, 0.3333, 0.4794], ["N", 0.6667, 0.6667, 0.4794], ["N", 0.8333, 1.0, 0.4794], ["N", 0.6667, 0.1667, 0.4794], ["N", 0.8333, 0.5, 0.4794], ["N", 0.0, 0.8333, 0.4794], ["N", 1.0, 0.3333, 0.4794], ["Ga", 0.1667, 0.6667, 0.4372], ["Ga", 0.3333, 1.0, 0.4372], ["Ga", 0.1667, 0.1667, 0.4372], ["Ga", 0.3333, 0.5, 0.4372], ["Ga", 0.5, 0.8333, 0.4372], ["Ga", 0.5, 0.3333, 0.4372], ["Ga", 0.6667, 0.6667, 0.4372], ["Ga", 0.8333, 1.0, 0.4372], ["Ga", 0.6667, 0.1667, 0.4372], ["Ga", 0.8333, 0.5, 0.4372], ["Ga", 0.0, 0.8333, 0.4372], ["Ga", 1.0, 0.3333, 0.4372], ["N", 0.0, 0.5, 0.4234], ["N", 0.1667, 0.8333, 0.4234], ["N", 0.0, 0.0, 0.4234], ["N", 0.1667, 0.3333, 0.4234], ["N", 0.3333, 0.6667, 0.4234], ["N", 0.3333, 0.1667, 0.4234], ["N", 0.5, 0.5, 0.4234], ["N", 0.6667, 0.8333, 0.4234], ["N", 0.5, 0.0, 0.4234], ["N", 0.6667, 0.3333, 0.4234], ["N", 0.8333, 0.6667, 0.4234], ["N", 0.8333, 0.1667, 0.4234], ["Ga", 0.0, 0.5, 0.3812], ["Ga", 0.1667, 0.8333, 0.3812], ["Ga", 0.0, 0.0, 0.3812], ["Ga", 0.1667, 0.3333, 0.3812], ["Ga", 0.3333, 0.6667, 0.3812], ["Ga", 0.3333, 0.1667, 0.3812], ["Ga", 0.5, 0.5, 0.3812], ["Ga", 0.6667, 0.8333, 0.3812], ["Ga", 0.5, 0.0, 0.3812], ["Ga", 0.6667, 0.3333, 0.3812], ["Ga", 0.8333, 0.6667, 0.3812], ["Ga", 0.8333, 0.1667, 0.3812], ["N", 0.1667, 0.6667, 0.3674], ["N", 0.3333, 1.0, 0.3674], ["N", 0.1667, 0.1667, 0.3674], ["N", 0.3333, 0.5, 0.3674], ["N", 0.5, 0.8333, 0.3674], ["N", 0.5, 0.3333, 0.3674], ["N", 0.6667, 0.6667, 0.3674], ["N", 0.8333, 1.0, 0.3674], ["N", 0.6667, 0.1667, 0.3674], ["N", 0.8333, 0.5, 0.3674], ["N", 0.0, 0.8333, 0.3674], ["N", 1.0, 0.3333, 0.3674], ["H", 0.3333, 1.0, 0.3454], ["H", 0.1667, 0.1667, 0.3454], ["H", 0.3333, 0.5, 0.3454], ["H", 0.5, 0.8333, 0.3454], ["H", 0.6667, 0.6667, 0.3454], ["H", 0.6667, 0.1667, 0.3454], ["H", 0.8333, 0.5, 0.3454], ["H", 0.0, 0.8333, 0.3454], ["H", 1.0, 0.3333, 0.3454], ["Ga", 0.9927, 0.5035, 0.999], ["Ga", 0.1678, 0.8358, 0.0071], ["Ga", 0.0017, 0.0046, 0.9984], ["Ga", 0.1604, 0.3313, 0.0023], ["Ga", 0.334, 0.662, 0.0017], ["Ga", 0.3313, 0.1705, 0.9978], ["Ga", 0.5017, 0.5001, 0.0039], ["Ga", 0.6686, 0.8404, 0.0012], ["Ga", 0.4916, 0.9906, 0.9979], ["Ga", 0.659, 0.3271, 0.9977], ["Ga", 0.8301, 0.668, 0.9996], ["Ga", 0.8328, 0.1671, 0.9973], ["N", 0.1658, 0.6665, 0.0135], ["N", 0.3327, 0.0041, 0.0139], ["N", 0.1652, 0.1664, 0.0139], ["N", 0.3301, 0.4957, 0.0158], ["N", 0.4964, 0.831, 0.0144], ["N", 0.4978, 0.3301, 0.0143], ["N", 0.6687, 0.672, 0.0146], ["N", 0.8384, 0.0055, 0.0138], ["N", 0.6614, 0.1603, 0.0116], ["N", 0.8244, 0.4986, 0.0132], ["N", 0.9986, 0.834, 0.0132], ["N", 0.9953, 0.3374, 0.0134], ["Ga", 0.1662, 0.6647, 0.0567], ["Ga", 0.3359, 0.0029, 0.0564], ["Ga", 0.167, 0.1663, 0.0559], ["Ga", 0.3328, 0.4991, 0.0571], ["Ga", 0.5, 0.8338, 0.0562], ["Ga", 0.5001, 0.332, 0.056], ["Ga", 0.6674, 0.668, 0.0565], ["Ga", 0.8346, 0.0018, 0.0557], ["Ga", 0.6665, 0.1659, 0.0546], ["Ga", 0.8313, 0.4992, 0.0554], ["Ga", 0.998, 0.8336, 0.0565], ["Ga", 0.9985, 0.3333, 0.0556], ["N", 0.0, 0.5, 0.0698], ["N", 0.1667, 0.8333, 0.0698], ["N", 0.0, 0.0, 0.0698], ["N", 0.1667, 0.3333, 0.0698], ["N", 0.3333, 0.6667, 0.0698], ["N", 0.3333, 0.1667, 0.0698], ["N", 0.5, 0.5, 0.0698], ["N", 0.6667, 0.8333, 0.0698], ["N", 0.5, 0.0, 0.0698], ["N", 0.6667, 0.3333, 0.0698], ["N", 0.8333, 0.6667, 0.0698], ["N", 0.8333, 0.1667, 0.0698], ["Ga", 0.0, 0.5, 0.1121], ["Ga", 0.1667, 0.8333, 0.1121], ["Ga", 0.0, 0.0, 0.1121], ["Ga", 0.1667, 0.3333, 0.1121], ["Ga", 0.3333, 0.6667, 0.1121], ["Ga", 0.3333, 0.1667, 0.1121], ["Ga", 0.5, 0.5, 0.1121], ["Ga", 0.6667, 0.8333, 0.1121], ["Ga", 0.5, 0.0, 0.1121], ["Ga", 0.6667, 0.3333, 0.1121], ["Ga", 0.8333, 0.6667, 0.1121], ["Ga", 0.8333, 0.1667, 0.1121], ["N", 0.1667, 0.6667, 0.1259], ["N", 0.3333, 1.0, 0.1259], ["N", 0.1667, 0.1667, 0.1259], ["N", 0.3333, 0.5, 0.1259], ["N", 0.5, 0.8333, 0.1259], ["N", 0.5, 0.3333, 0.1259], ["N", 0.6667, 0.6667, 0.1259], ["N", 0.8333, 1.0, 0.1259], ["N", 0.6667, 0.1667, 0.1259], ["N", 0.8333, 0.5, 0.1259], ["N", 0.0, 0.8333, 0.1259], ["N", 1.0, 0.3333, 0.1259], ["Ga", 0.1667, 0.6667, 0.1681], ["Ga", 0.3333, 1.0, 0.1681], ["Ga", 0.1667, 0.1667, 0.1681], ["Ga", 0.3333, 0.5, 0.1681], ["Ga", 0.5, 0.8333, 0.1681], ["Ga", 0.5, 0.3333, 0.1681], ["Ga", 0.6667, 0.6667, 0.1681], ["Ga", 0.8333, 1.0, 0.1681], ["Ga", 0.6667, 0.1667, 0.1681], ["Ga", 0.8333, 0.5, 0.1681], ["Ga", 0.0, 0.8333, 0.1681], ["Ga", 1.0, 0.3333, 0.1681], ["N", 0.0, 0.5, 0.1819], ["N", 0.1667, 0.8333, 0.1819], ["N", 0.0, 0.0, 0.1819], ["N", 0.1667, 0.3333, 0.1819], ["N", 0.3333, 0.6667, 0.1819], ["N", 0.3333, 0.1667, 0.1819], ["N", 0.5, 0.5, 0.1819], ["N", 0.6667, 0.8333, 0.1819], ["N", 0.5, 0.0, 0.1819], ["N", 0.6667, 0.3333, 0.1819], ["N", 0.8333, 0.6667, 0.1819], ["N", 0.8333, 0.1667, 0.1819], ["Ga", 0.0, 0.5, 0.2241], ["Ga", 0.1667, 0.8333, 0.2241], ["Ga", 0.0, 0.0, 0.2241], ["Ga", 0.1667, 0.3333, 0.2241], ["Ga", 0.3333, 0.6667, 0.2241], ["Ga", 0.3333, 0.1667, 0.2241], ["Ga", 0.5, 0.5, 0.2241], ["Ga", 0.6667, 0.8333, 0.2241], ["Ga", 0.5, 0.0, 0.2241], ["Ga", 0.6667, 0.3333, 0.2241], ["Ga", 0.8333, 0.6667, 0.2241], ["Ga", 0.8333, 0.1667, 0.2241], ["N", 0.1667, 0.6667, 0.2379], ["N", 0.3333, 1.0, 0.2379], ["N", 0.1667, 0.1667, 0.2379], ["N", 0.3333, 0.5, 0.2379], ["N", 0.5, 0.8333, 0.2379], ["N", 0.5, 0.3333, 0.2379], ["N", 0.6667, 0.6667, 0.2379], ["N", 0.8333, 1.0, 0.2379], ["N", 0.6667, 0.1667, 0.2379], ["N", 0.8333, 0.5, 0.2379], ["N", 0.0, 0.8333, 0.2379], ["N", 1.0, 0.3333, 0.2379], ["H", 0.3333, 1.0, 0.2599], ["H", 0.1667, 0.1667, 0.2599], ["H", 0.3333, 0.5, 0.2599], ["H", 0.5, 0.8333, 0.2599], ["H", 0.6667, 0.6667, 0.2599], ["H", 0.6667, 0.1667, 0.2599], ["H", 0.8333, 0.5, 0.2599], ["H", 0.0, 0.8333, 0.2599], ["H", 1.0, 0.3333, 0.2599], ["O", 0.6946, 0.0464, 0.7013], ["Al", 0.3388, 0.8392, 0.6576], ["O", 0.6465, 0.5167, 0.6895], ["Al", 0.2063, 0.9345, 0.8958], ["O", 0.9895, 0.6757, 0.7047], ["O", 0.101, 0.3642, 0.7142], ["O", 0.2639, 0.4158, 0.8543], ["O", 0.3786, 0.624, 0.7203], ["O", 0.8251, 0.6719, 0.6448], ["O", 0.9763, 0.5249, 0.9603], ["O", 0.228, 0.344, 0.6451], ["O", 0.0443, 0.2547, 0.9007], ["O", 0.6563, 0.4253, 0.7437], ["O", 0.8746, 0.6757, 0.8585], ["Dy", 0.5878, 0.7275, 0.8035], ["O", 0.0237, 0.0029, 0.9586], ["O", 0.354, 0.5929, 0.791], ["Dy", 0.1899, 0.852, 0.7182], ["O", 0.7333, 0.7846, 0.6963], ["Al", 0.6622, 0.3876, 0.7076], ["O", 0.8306, 0.6936, 0.9589], ["O", 0.0961, 0.3278, 0.7947], ["O", 0.5128, 0.8649, 0.8168], ["O", 0.6532, 0.1331, 0.9098], ["O", 0.31, 0.9527, 0.806], ["Dy", 0.9596, 0.0977, 0.8081], ["Dy", 0.8484, 0.6521, 0.8137], ["O", 0.3298, 0.3567, 0.7573], ["O", 0.6512, 0.554, 0.9053], ["Dy", 0.5288, 0.8659, 0.7253], ["O", 0.684, 0.8197, 0.644], ["O", 0.8102, 0.3709, 0.7012], ["Al", 0.5875, 0.3787, 0.8149], ["Dy", 0.9231, 0.5696, 0.7451], ["O", 0.1651, 0.6879, 0.7534], ["O", 0.1611, 0.0115, 0.6944], ["Dy", 0.9978, 0.377, 0.9333], ["O", 0.7519, 0.0058, 0.8737], ["O", 0.2917, 0.12, 0.8982], ["Dy", 0.4713, 0.1846, 0.7494], ["O", 0.941, 0.3926, 0.7588], ["O", 0.2481, 0.0386, 0.7475], ["O", 0.3311, 0.6842, 0.6465], ["O", 0.499, 0.2258, 0.7948], ["Dy", 0.1988, 0.5015, 0.7535], ["O", 0.4832, 0.9828, 0.642], ["Dy", 0.0527, 0.6344, 0.866], ["Dy", 0.1304, 0.9517, 0.7862], ["Al", 0.1337, 0.4065, 0.8771], ["O", 0.0024, 0.0444, 0.7662], ["O", 0.6698, 0.3446, 0.6461], ["Al", 0.6802, 0.6714, 0.6637], ["O", 0.6085, 0.5385, 0.8017], ["O", 0.347, 0.3704, 0.6995], ["O", 0.945, 0.0739, 0.7127], ["O", 0.34, 0.4221, 0.916], ["O", 0.8367, 0.8632, 0.9147], ["O", 0.544, 0.0976, 0.8503], ["Dy", 0.85, 0.8675, 0.738], ["O", 0.641, 0.3157, 0.9581], ["Dy", 0.443, 0.3363, 0.6633], ["O", 0.5173, 0.781, 0.9107], ["Dy", 0.1817, 0.1893, 0.9275], ["Dy", 0.3343, 0.0948, 0.8439], ["O", 0.9358, 0.7555, 0.7664], ["Dy", 0.881, 0.2344, 0.7238], ["Dy", 0.5776, 0.073, 0.8037], ["O", 0.5408, 0.033, 0.7548], ["O", 0.3254, 0.622, 0.9626], ["O", 0.3644, 0.8663, 0.6949], ["O", 0.9996, 0.4014, 0.8541], ["O", 0.016, 0.9975, 0.6437], ["Dy", 0.2368, 0.4882, 0.6761], ["Dy", 0.2993, 0.3697, 0.8084], ["O", 0.8652, 0.4138, 0.9016], ["Dy", 0.84, 0.9914, 0.6701], ["Al", 0.3345, 0.4739, 0.951], ["Dy", 0.7954, 0.8203, 0.8674], ["O", 0.8336, 0.8593, 0.8179], ["O", 0.3197, 0.1342, 0.6423], ["Dy", 0.9425, 0.3919, 0.8083], ["O", 0.039, 0.4981, 0.6469], ["O", 0.3584, 0.9229, 0.9011], ["Dy", 0.7784, 0.4924, 0.9317], ["O", 0.5182, 0.2245, 0.6999], ["O", 0.1522, 0.8955, 0.8607], ["Dy", 0.4998, 0.5236, 0.7316], ["O", 0.5774, 0.6979, 0.854], ["O", 0.6761, 0.8676, 0.9628], ["O", 0.1699, 0.3376, 0.9619], ["O", 0.7585, 0.4152, 0.8195], ["Dy", 0.7658, 0.2185, 0.8695], ["O", 0.4641, 0.3386, 0.843], ["O", 0.524, 0.5419, 0.6442], ["Dy", 0.3185, 0.7487, 0.9277], ["Dy", 0.2767, 0.7397, 0.8083], ["Dy", 0.6349, 0.1499, 0.6683], ["Dy", 0.7442, 0.0128, 0.9255], ["Dy", 0.6257, 0.6888, 0.9356], ["O", 0.8132, 0.1505, 0.646], ["Dy", 0.8924, 0.5418, 0.6665], ["O", 0.4974, 0.5131, 0.9647], ["O", 0.2781, 0.7223, 0.8537], ["O", 0.1847, 0.8488, 0.6461], ["Dy", 0.5004, 0.8723, 0.8666], ["Dy", 0.171, 0.1853, 0.7246], ["O", 0.6411, 0.7856, 0.7553], ["Al", 0.9519, 0.8466, 0.9388], ["O", 0.0396, 0.6291, 0.8147], ["O", 0.8011, 0.1638, 0.8147], ["O", 0.163, 0.5485, 0.9025], ["O", 0.8579, 0.1814, 0.958], ["Al", 0.1645, 0.9983, 0.6573], ["O", 0.1753, 0.127, 0.817], ["O", 0.3285, 0.1711, 0.9586], ["Dy", 0.4691, 0.4877, 0.8755], ["O", 0.0816, 0.8255, 0.9214], ["O", 0.4342, 0.9479, 0.96], ["Dy", 0.4729, 0.123, 0.9317]]}, "structure_after_r2scan": {"lattice_angstrom": [[9.567, 5.524, 0.0], [-9.567, 5.524, 0.0], [0.0, 0.0, 46.355]], "sites_fractional": [["Ga", 0.0104, 0.4971, 0.6074], ["Ga", 0.1671, 0.8315, 0.6042], ["Ga", 0.0006, 0.0005, 0.6041], ["Ga", 0.1748, 0.3321, 0.6072], ["Ga", 0.3359, 0.6669, 0.6064], ["Ga", 0.3312, 0.1611, 0.6029], ["Ga", 0.5037, 0.5099, 0.6048], ["Ga", 0.6684, 0.8316, 0.6053], ["Ga", 0.5004, 0.9981, 0.6028], ["Ga", 0.6688, 0.3365, 0.6064], ["Ga", 0.8334, 0.6686, 0.6051], ["Ga", 0.8333, 0.1666, 0.607], ["N", 0.1694, 0.6666, 0.5918], ["N", 0.333, 0.9963, 0.5898], ["N", 0.1673, 0.1658, 0.5905], ["N", 0.3347, 0.5029, 0.5914], ["N", 0.5021, 0.8312, 0.5913], ["N", 0.4998, 0.3357, 0.5928], ["N", 0.6705, 0.6682, 0.5899], ["N", 0.834, 0.0011, 0.5917], ["N", 0.6676, 0.169, 0.5919], ["N", 0.8403, 0.5011, 0.5932], ["N", 0.0018, 0.8328, 0.5914], ["N", 0.0043, 0.3296, 0.5929], ["Ga", 0.167, 0.6663, 0.5496], ["Ga", 0.333, 0.9992, 0.5484], ["Ga", 0.1663, 0.1673, 0.549], ["Ga", 0.3331, 0.5004, 0.5496], ["Ga", 0.5001, 0.8321, 0.5493], ["Ga", 0.5005, 0.3343, 0.5498], ["Ga", 0.6672, 0.6671, 0.5487], ["Ga", 0.8332, 0.0004, 0.5496], ["Ga", 0.6675, 0.1675, 0.5496], ["Ga", 0.8349, 0.5003, 0.5503], ["Ga", 0.0001, 0.8332, 0.5492], ["Ga", 0.0008, 0.3326, 0.5504], ["N", 0.0, 0.5, 0.5354], ["N", 0.1667, 0.8333, 0.5354], ["N", 0.0, 0.0, 0.5354], ["N", 0.1667, 0.3333, 0.5354], ["N", 0.3333, 0.6667, 0.5354], ["N", 0.3333, 0.1667, 0.5354], ["N", 0.5, 0.5, 0.5354], ["N", 0.6667, 0.8333, 0.5354], ["N", 0.5, 0.0, 0.5354], ["N", 0.6667, 0.3333, 0.5354], ["N", 0.8333, 0.6667, 0.5354], ["N", 0.8333, 0.1667, 0.5354], ["Ga", 0.0, 0.5, 0.4932], ["Ga", 0.1667, 0.8333, 0.4932], ["Ga", 0.0, 0.0, 0.4932], ["Ga", 0.1667, 0.3333, 0.4932], ["Ga", 0.3333, 0.6667, 0.4932], ["Ga", 0.3333, 0.1667, 0.4932], ["Ga", 0.5, 0.5, 0.4932], ["Ga", 0.6667, 0.8333, 0.4932], ["Ga", 0.5, 0.0, 0.4932], ["Ga", 0.6667, 0.3333, 0.4932], ["Ga", 0.8333, 0.6667, 0.4932], ["Ga", 0.8333, 0.1667, 0.4932], ["N", 0.1667, 0.6667, 0.4794], ["N", 0.3333, 1.0, 0.4794], ["N", 0.1667, 0.1667, 0.4794], ["N", 0.3333, 0.5, 0.4794], ["N", 0.5, 0.8333, 0.4794], ["N", 0.5, 0.3333, 0.4794], ["N", 0.6667, 0.6667, 0.4794], ["N", 0.8333, 1.0, 0.4794], ["N", 0.6667, 0.1667, 0.4794], ["N", 0.8333, 0.5, 0.4794], ["N", 0.0, 0.8333, 0.4794], ["N", 1.0, 0.3333, 0.4794], ["Ga", 0.1667, 0.6667, 0.4372], ["Ga", 0.3333, 1.0, 0.4372], ["Ga", 0.1667, 0.1667, 0.4372], ["Ga", 0.3333, 0.5, 0.4372], ["Ga", 0.5, 0.8333, 0.4372], ["Ga", 0.5, 0.3333, 0.4372], ["Ga", 0.6667, 0.6667, 0.4372], ["Ga", 0.8333, 1.0, 0.4372], ["Ga", 0.6667, 0.1667, 0.4372], ["Ga", 0.8333, 0.5, 0.4372], ["Ga", 0.0, 0.8333, 0.4372], ["Ga", 1.0, 0.3333, 0.4372], ["N", 0.0, 0.5, 0.4234], ["N", 0.1667, 0.8333, 0.4234], ["N", 0.0, 0.0, 0.4234], ["N", 0.1667, 0.3333, 0.4234], ["N", 0.3333, 0.6667, 0.4234], ["N", 0.3333, 0.1667, 0.4234], ["N", 0.5, 0.5, 0.4234], ["N", 0.6667, 0.8333, 0.4234], ["N", 0.5, 0.0, 0.4234], ["N", 0.6667, 0.3333, 0.4234], ["N", 0.8333, 0.6667, 0.4234], ["N", 0.8333, 0.1667, 0.4234], ["Ga", 0.0, 0.5, 0.3812], ["Ga", 0.1667, 0.8333, 0.3812], ["Ga", 0.0, 0.0, 0.3812], ["Ga", 0.1667, 0.3333, 0.3812], ["Ga", 0.3333, 0.6667, 0.3812], ["Ga", 0.3333, 0.1667, 0.3812], ["Ga", 0.5, 0.5, 0.3812], ["Ga", 0.6667, 0.8333, 0.3812], ["Ga", 0.5, 0.0, 0.3812], ["Ga", 0.6667, 0.3333, 0.3812], ["Ga", 0.8333, 0.6667, 0.3812], ["Ga", 0.8333, 0.1667, 0.3812], ["N", 0.1667, 0.6667, 0.3674], ["N", 0.3333, 1.0, 0.3674], ["N", 0.1667, 0.1667, 0.3674], ["N", 0.3333, 0.5, 0.3674], ["N", 0.5, 0.8333, 0.3674], ["N", 0.5, 0.3333, 0.3674], ["N", 0.6667, 0.6667, 0.3674], ["N", 0.8333, 1.0, 0.3674], ["N", 0.6667, 0.1667, 0.3674], ["N", 0.8333, 0.5, 0.3674], ["N", 0.0, 0.8333, 0.3674], ["N", 1.0, 0.3333, 0.3674], ["H", 0.3333, 1.0, 0.3454], ["H", 0.1667, 0.1667, 0.3454], ["H", 0.3333, 0.5, 0.3454], ["H", 0.5, 0.8333, 0.3454], ["H", 0.6667, 0.6667, 0.3454], ["H", 0.6667, 0.1667, 0.3454], ["H", 0.8333, 0.5, 0.3454], ["H", 0.0, 0.8333, 0.3454], ["H", 1.0, 0.3333, 0.3454], ["Ga", 0.9923, 0.5032, 0.9985], ["Ga", 0.1678, 0.8357, 0.0065], ["Ga", 0.0013, 0.0041, 0.9984], ["Ga", 0.1597, 0.3312, 0.0021], ["Ga", 0.3349, 0.6626, 0.0012], ["Ga", 0.3312, 0.1707, 0.9978], ["Ga", 0.5009, 0.4996, 0.0035], ["Ga", 0.668, 0.8407, 0.0013], ["Ga", 0.4914, 0.9909, 0.9975], ["Ga", 0.6588, 0.3273, 0.9973], ["Ga", 0.8293, 0.668, 0.9994], ["Ga", 0.8322, 0.1664, 0.9969], ["N", 0.166, 0.6662, 0.0131], ["N", 0.3325, 0.0041, 0.0138], ["N", 0.1648, 0.1666, 0.0139], ["N", 0.3296, 0.4959, 0.0156], ["N", 0.4961, 0.8315, 0.0144], ["N", 0.4981, 0.3304, 0.0142], ["N", 0.6677, 0.6716, 0.0145], ["N", 0.8383, 0.0057, 0.0138], ["N", 0.6613, 0.1606, 0.0115], ["N", 0.8246, 0.499, 0.0129], ["N", 0.9983, 0.8337, 0.0131], ["N", 0.9946, 0.337, 0.0132], ["Ga", 0.1663, 0.6647, 0.0563], ["Ga", 0.3357, 0.0029, 0.0562], ["Ga", 0.1669, 0.1664, 0.0557], ["Ga", 0.3326, 0.4991, 0.0569], ["Ga", 0.4998, 0.8339, 0.0561], ["Ga", 0.5001, 0.3321, 0.0558], ["Ga", 0.6673, 0.6679, 0.0563], ["Ga", 0.8347, 0.002, 0.0556], ["Ga", 0.6663, 0.1658, 0.0543], ["Ga", 0.8311, 0.4991, 0.0552], ["Ga", 0.998, 0.8336, 0.0563], ["Ga", 0.9983, 0.3332, 0.0554], ["N", 0.0, 0.5, 0.0698], ["N", 0.1667, 0.8333, 0.0698], ["N", 0.0, 0.0, 0.0698], ["N", 0.1667, 0.3333, 0.0698], ["N", 0.3333, 0.6667, 0.0698], ["N", 0.3333, 0.1667, 0.0698], ["N", 0.5, 0.5, 0.0698], ["N", 0.6667, 0.8333, 0.0698], ["N", 0.5, 0.0, 0.0698], ["N", 0.6667, 0.3333, 0.0698], ["N", 0.8333, 0.6667, 0.0698], ["N", 0.8333, 0.1667, 0.0698], ["Ga", 0.0, 0.5, 0.1121], ["Ga", 0.1667, 0.8333, 0.1121], ["Ga", 0.0, 0.0, 0.1121], ["Ga", 0.1667, 0.3333, 0.1121], ["Ga", 0.3333, 0.6667, 0.1121], ["Ga", 0.3333, 0.1667, 0.1121], ["Ga", 0.5, 0.5, 0.1121], ["Ga", 0.6667, 0.8333, 0.1121], ["Ga", 0.5, 0.0, 0.1121], ["Ga", 0.6667, 0.3333, 0.1121], ["Ga", 0.8333, 0.6667, 0.1121], ["Ga", 0.8333, 0.1667, 0.1121], ["N", 0.1667, 0.6667, 0.1259], ["N", 0.3333, 1.0, 0.1259], ["N", 0.1667, 0.1667, 0.1259], ["N", 0.3333, 0.5, 0.1259], ["N", 0.5, 0.8333, 0.1259], ["N", 0.5, 0.3333, 0.1259], ["N", 0.6667, 0.6667, 0.1259], ["N", 0.8333, 1.0, 0.1259], ["N", 0.6667, 0.1667, 0.1259], ["N", 0.8333, 0.5, 0.1259], ["N", 0.0, 0.8333, 0.1259], ["N", 1.0, 0.3333, 0.1259], ["Ga", 0.1667, 0.6667, 0.1681], ["Ga", 0.3333, 1.0, 0.1681], ["Ga", 0.1667, 0.1667, 0.1681], ["Ga", 0.3333, 0.5, 0.1681], ["Ga", 0.5, 0.8333, 0.1681], ["Ga", 0.5, 0.3333, 0.1681], ["Ga", 0.6667, 0.6667, 0.1681], ["Ga", 0.8333, 1.0, 0.1681], ["Ga", 0.6667, 0.1667, 0.1681], ["Ga", 0.8333, 0.5, 0.1681], ["Ga", 0.0, 0.8333, 0.1681], ["Ga", 1.0, 0.3333, 0.1681], ["N", 0.0, 0.5, 0.1819], ["N", 0.1667, 0.8333, 0.1819], ["N", 0.0, 0.0, 0.1819], ["N", 0.1667, 0.3333, 0.1819], ["N", 0.3333, 0.6667, 0.1819], ["N", 0.3333, 0.1667, 0.1819], ["N", 0.5, 0.5, 0.1819], ["N", 0.6667, 0.8333, 0.1819], ["N", 0.5, 0.0, 0.1819], ["N", 0.6667, 0.3333, 0.1819], ["N", 0.8333, 0.6667, 0.1819], ["N", 0.8333, 0.1667, 0.1819], ["Ga", 0.0, 0.5, 0.2241], ["Ga", 0.1667, 0.8333, 0.2241], ["Ga", 0.0, 0.0, 0.2241], ["Ga", 0.1667, 0.3333, 0.2241], ["Ga", 0.3333, 0.6667, 0.2241], ["Ga", 0.3333, 0.1667, 0.2241], ["Ga", 0.5, 0.5, 0.2241], ["Ga", 0.6667, 0.8333, 0.2241], ["Ga", 0.5, 0.0, 0.2241], ["Ga", 0.6667, 0.3333, 0.2241], ["Ga", 0.8333, 0.6667, 0.2241], ["Ga", 0.8333, 0.1667, 0.2241], ["N", 0.1667, 0.6667, 0.2379], ["N", 0.3333, 1.0, 0.2379], ["N", 0.1667, 0.1667, 0.2379], ["N", 0.3333, 0.5, 0.2379], ["N", 0.5, 0.8333, 0.2379], ["N", 0.5, 0.3333, 0.2379], ["N", 0.6667, 0.6667, 0.2379], ["N", 0.8333, 1.0, 0.2379], ["N", 0.6667, 0.1667, 0.2379], ["N", 0.8333, 0.5, 0.2379], ["N", 0.0, 0.8333, 0.2379], ["N", 1.0, 0.3333, 0.2379], ["H", 0.3333, 1.0, 0.2599], ["H", 0.1667, 0.1667, 0.2599], ["H", 0.3333, 0.5, 0.2599], ["H", 0.5, 0.8333, 0.2599], ["H", 0.6667, 0.6667, 0.2599], ["H", 0.6667, 0.1667, 0.2599], ["H", 0.8333, 0.5, 0.2599], ["H", 0.0, 0.8333, 0.2599], ["H", 1.0, 0.3333, 0.2599], ["O", 0.6892, 0.0417, 0.702], ["Al", 0.3348, 0.8361, 0.658], ["O", 0.6404, 0.5126, 0.6904], ["Al", 0.2006, 0.9303, 0.8959], ["O", 0.9867, 0.6727, 0.705], ["O", 0.0948, 0.359, 0.715], ["O", 0.2628, 0.4137, 0.8536], ["O", 0.3691, 0.6186, 0.7208], ["O", 0.8204, 0.6667, 0.645], ["O", 0.9766, 0.524, 0.9598], ["O", 0.2254, 0.3432, 0.6452], ["O", 0.0456, 0.253, 0.9007], ["O", 0.6553, 0.427, 0.7449], ["O", 0.8693, 0.6709, 0.8587], ["Dy", 0.5835, 0.7211, 0.8039], ["O", 0.0229, 0.0019, 0.9588], ["O", 0.3515, 0.5846, 0.7902], ["Dy", 0.1863, 0.8499, 0.7187], ["O", 0.7309, 0.7817, 0.6962], ["Al", 0.6569, 0.3847, 0.709], ["O", 0.8263, 0.6926, 0.9588], ["O", 0.0948, 0.3221, 0.7941], ["O", 0.5055, 0.8571, 0.8164], ["O", 0.6546, 0.1409, 0.9097], ["O", 0.3045, 0.945, 0.8061], ["Dy", 0.9555, 0.0906, 0.809], ["Dy", 0.8421, 0.6444, 0.8143], ["O", 0.3392, 0.3383, 0.7573], ["O", 0.6536, 0.5613, 0.9045], ["Dy", 0.5223, 0.8647, 0.7262], ["O", 0.6813, 0.8174, 0.6442], ["O", 0.8036, 0.3662, 0.702], ["Al", 0.5842, 0.3703, 0.8177], ["Dy", 0.9166, 0.5667, 0.7453], ["O", 0.1595, 0.6854, 0.7538], ["O", 0.1594, 0.0114, 0.6946], ["Dy", 0.9898, 0.3721, 0.9323], ["O", 0.7464, 0.0043, 0.8737], ["O", 0.2851, 0.1155, 0.8985], ["Dy", 0.4587, 0.1892, 0.7514], ["O", 0.9393, 0.3922, 0.7593], ["O", 0.2372, 0.0318, 0.7482], ["O", 0.3258, 0.6806, 0.6467], ["O", 0.4947, 0.2204, 0.7968], ["Dy", 0.1907, 0.5015, 0.7537], ["O", 0.4796, 0.98, 0.6425], ["Dy", 0.0443, 0.6254, 0.8664], ["Dy", 0.1223, 0.9428, 0.7869], ["Al", 0.1339, 0.4032, 0.8769], ["O", 0.9922, 0.0359, 0.7673], ["O", 0.6649, 0.3402, 0.6465], ["Al", 0.6774, 0.6692, 0.6639], ["O", 0.6026, 0.5297, 0.8049], ["O", 0.3388, 0.3697, 0.6997], ["O", 0.939, 0.0692, 0.7138], ["O", 0.3403, 0.4221, 0.9157], ["O", 0.8313, 0.8636, 0.9151], ["O", 0.5398, 0.0902, 0.8499], ["Dy", 0.843, 0.8612, 0.7386], ["O", 0.6414, 0.3164, 0.9577], ["Dy", 0.4387, 0.3341, 0.6642], ["O", 0.5169, 0.785, 0.9107], ["Dy", 0.1777, 0.1865, 0.9278], ["Dy", 0.3296, 0.087, 0.844], ["O", 0.9276, 0.7497, 0.7669], ["Dy", 0.8759, 0.2309, 0.725], ["Dy", 0.5719, 0.0657, 0.8031], ["O", 0.5286, 0.0299, 0.7546], ["O", 0.3334, 0.6258, 0.962], ["O", 0.3596, 0.8625, 0.6953], ["O", 0.9974, 0.3943, 0.8542], ["O", 0.0124, 0.9962, 0.644], ["Dy", 0.232, 0.4844, 0.677], ["Dy", 0.2974, 0.3629, 0.8081], ["O", 0.8675, 0.4215, 0.9006], ["Dy", 0.8356, 0.9891, 0.6708], ["Al", 0.3323, 0.472, 0.9507], ["Dy", 0.787, 0.8114, 0.8682], ["O", 0.8278, 0.8517, 0.8188], ["O", 0.3154, 0.1333, 0.6425], ["Dy", 0.9393, 0.385, 0.8085], ["O", 0.0324, 0.4958, 0.6471], ["O", 0.3553, 0.9224, 0.9011], ["Dy", 0.7759, 0.4939, 0.9312], ["O", 0.5109, 0.2237, 0.7011], ["O", 0.1473, 0.889, 0.8608], ["Dy", 0.4936, 0.5202, 0.7318], ["O", 0.5704, 0.6955, 0.8544], ["O", 0.6751, 0.867, 0.9629], ["O", 0.1675, 0.3384, 0.9617], ["O", 0.7551, 0.406, 0.8222], ["Dy", 0.7602, 0.2155, 0.8686], ["O", 0.4596, 0.3281, 0.8453], ["O", 0.5219, 0.5387, 0.6444], ["Dy", 0.3141, 0.7443, 0.9267], ["Dy", 0.2711, 0.7328, 0.809], ["Dy", 0.6279, 0.1463, 0.6696], ["Dy", 0.7353, 0.0091, 0.9252], ["Dy", 0.619, 0.6873, 0.9358], ["O", 0.8058, 0.1461, 0.6464], ["Dy", 0.8851, 0.5362, 0.6672], ["O", 0.4948, 0.5074, 0.9644], ["O", 0.2731, 0.7171, 0.8542], ["O", 0.1824, 0.848, 0.6463], ["Dy", 0.4962, 0.8691, 0.866], ["Dy", 0.1653, 0.179, 0.7249], ["O", 0.6329, 0.7771, 0.7553], ["Al", 0.9466, 0.846, 0.9388], ["O", 0.0339, 0.6226, 0.8152], ["O", 0.7969, 0.1578, 0.8132], ["O", 0.1618, 0.5444, 0.9026], ["O", 0.8543, 0.178, 0.9577], ["Al", 0.1611, 0.9967, 0.6576], ["O", 0.1728, 0.1211, 0.8168], ["O", 0.3282, 0.1724, 0.9587], ["Dy", 0.4666, 0.4847, 0.8753], ["O", 0.0748, 0.823, 0.9213], ["O", 0.4351, 0.9494, 0.9595], ["Dy", 0.4686, 0.1219, 0.9312]]}, "definitions": "The barrier for holes is the channel's valence edge less the insulator's, and that for electrons is the insulator's conduction edge less the channel's. By our own rule, the glass's valence edge passes over one filled level for every 20 anions, which in oxides usually puts it 0.2 to 0.7 eV under the highest, and with nitrogen can put it further. Its conduction edge passes over up to as many empty levels that are spread over fewer than ten atoms.", "run_times": ["r²SCAN and HSE06 on the channel's crystal in our DFT code (4 atoms): 11 s on 16 vCPUs (Intel Xeon).", "melt, quench and vibrations of the glass with PET-MAD, 6 runs (100 atoms): 2,158 to 2,478 s each on 4 vCPUs (AMD EPYC).", "r²SCAN relaxation of the glass in our DFT code, 6 runs (100 atoms): 211 to 619 s each on 16 vCPUs (AMD EPYC).", "levels of the glass in our DFT code, once with HSE06 and twice with dielectric-dependent PBE0, 6 runs (100 atoms): 226 to 355 s each on 16 vCPUs (AMD EPYC, Intel Xeon).", "melt and quench of the insulator on the channel with PET-MAD, 10 runs (287 atoms): 733 to 1,609 s each on 16 vCPUs (AMD EPYC, Intel Xeon).", "r²SCAN relaxation of the stack in our DFT code, 10 runs (377 atoms): 298 to 731 s each on 16 vCPUs (AMD EPYC, Intel Xeon)."]}